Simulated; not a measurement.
{"film": "organosilicate glass (SiCOH) with CH₂ as a quarter of its bridges", "guest": "Ga", "method": "Plane-wave PAW DFT in our DFT code, at Γ, in fixed periodic cells with one added atom of the guest. Many starts were proposed by a learned potential, and r²SCAN found every structure here, with a cutoff of 330 eV, coarse grids and a held total spin. Energies are single points at those structures, with a free spin and the program's search for lower electronic states, in r²SCAN, r²SCAN+rVV10 and PBEsol at 570 eV, and in HSE06 and DD-PBE0 at 510 eV. (The cutoffs are smooth, and the program's warnings quote their upper ends, 10% higher.) Another method may prefer another site, spin or path than r²SCAN's. DD-PBE0 is PBE0 with 1/ε∞ of exact exchange, here 0.44. A full shell with a wide gap was tested for a magnetic state only in r²SCAN. There is no spin–orbit coupling, and no thermal or zero-point term. A cell's highest filled and lowest empty Kohn–Sham levels are given where they lie at the guest, shifted for its images, which can put them outside the gap.", "cells": "The film is modelled by 5 periodic cells, with no surface, which were chosen from 12 for a low energy and a wide gap. Each was built from chosen groups, with no dangling bond, by Wooten, Winer and Weaire's bond switching on our own rough springs, at a chosen 1.75 g/cm³, so its chemistry is assumed, and a deposited film has more defects. The learned potential PET-MAD-S 1.6 then relaxed each, with or without a brief anneal, and kept whichever of 50 or more local disturbances lowered it, and r²SCAN+rVV10 relaxed it to zero stress. This record uses 3 of them.", "check_against_measurements": "We found no measured energy of solution or charge level to check these against. Ten ions' bonds in silica, two silicate glasses and As₂Se₃ were a mean of 3.7% from those in X-ray absorption, and mostly too long, which missed our mark of 3%. The measured ions have compensating charges nearby, which these lack, and six are in a glass of another composition.", "known_errors": "Cells scatter by a median 0.14 eV, and in 10 trials another seed's first search moved the stablest energy by a mean of 0.15 eV (each about 6% of a typical one), and at worst by 0.65 eV. In cells four times as large, 9 energies at charge +1 moved by a mean of 0.02 eV (about 1%), 16 at +2 by 0.10 eV (2%), and 10 at higher charges by 0.25 eV (5%), and at worst by 0.53 eV. About a tenth of charged sites have a potential that is centred away from the guest, and can be further off. VASP's r²SCAN, at the same structures, differed from 21 energies of solution by a mean of 0.04 eV (1.5%). A search twice as hard found a site over 0.1 eV lower for 16 of 81 charges, and ended that much higher for 3. Real films have rarer and deeper sites, and other defects, than a few small cells do, and their density may differ.", "film_alone": {"atoms_in_a_cell": {"Si": 32, "C": 16, "O": 48, "H": 32}, "density_g_per_cm3": 1.85, "r²SCAN_permittivity_at_Γ_as_a_median_of_three_cells": {"static": 3.51, "optical": 2.25}, "gap_at_Γ_eV": {"r²SCAN": 5.6, "r²SCAN+rVV10": 5.43, "PBEsol": 5.04, "HSE06": 6.34, "DD-PBE0": 8.67}}, "definitions": "An energy of solution is that of moving one atom from its own crystal (orthorhombic (α) Ga, relaxed in each semilocal method on a dense mesh), or from the vacuum, to the lowest site found in a cell. Any electrons go to or from the middle of that method's gap. A real contact sets another Fermi level, and each eV higher adds the charge × 1 eV, so a negative energy needn't mean that the metal dissolves. A charge is the whole cell's, and needn't be the guest's oxidation state. Its images are corrected by Kumagai and Oba's scheme. Charges from 0 to +3 were tried. A learned potential relaxed over 100 starts in a cell, in its voids and its bonds, and at each charge r²SCAN relaxed the lowest few and some others. The guest replaces no atom, so a slow reaction with the film could end lower. A charge has values only if r²SCAN leaves no loose electron, hole or spin in the film in at least half of the cells, though the film's own bonds may take up or give a pair of electrons. A level under 0 or over the gap lies in a band. Two of the film's atoms count as bonded up to 0.33 Å over their covalent radii's sum, unless both are Si, Ge, B or P and they share two or more N, O or C neighbours. A bond is listed as broken or made only if their distance also changes by over 0.5 Å, and a metal's contacts with metals, Si or Ge aren't listed.", "stablest_charge_at_mid-gap": {"r²SCAN": "+1", "r²SCAN+rVV10": "+1", "PBEsol": "+1", "HSE06": "+1", "DD-PBE0": "+1"}, "its_mean_energy_of_solution_eV": {"from_its_crystal": {"r²SCAN": 1.67, "r²SCAN+rVV10": 1.54, "PBEsol": 1.6}, "from_the_free_atom": {"r²SCAN": -1.17, "r²SCAN+rVV10": -1.49, "PBEsol": -1.46, "HSE06": -1.26, "DD-PBE0": -1.41}}, "references'_moments_μB": {"the_free_atom": 1.0}, "mean_charge_levels_over_the_valence_edge_eV": {"r²SCAN": {"+3/+1": -0.31, "+1/0": 3.61}, "r²SCAN+rVV10": {"+3/+1": -0.31, "+1/0": 3.59}, "PBEsol": {"+3/+1": -0.42, "+1/0": 3.57}, "HSE06": {"+3/+1": 0.29, "+1/0": 4.25}, "DD-PBE0": {"+3/+1": 1.62, "+1/0": 5.59}}, "methods_agree_on": {"the_stablest_charge": true, "the_sign_from_its_crystal": true, "the_sign_from_the_free_atom": true}, "by_charge": {"0": {"mean_from_its_crystal_eV": {"r²SCAN": 2.48, "r²SCAN+rVV10": 2.41, "PBEsol": 2.65}, "mean_from_the_free_atom_eV": {"r²SCAN": -0.36, "r²SCAN+rVV10": -0.62, "PBEsol": -0.41, "HSE06": -0.18, "DD-PBE0": -0.15}, "r²SCAN_lowest_sites": {"cell 1": {"from_its_crystal_eV": 2.46, "the_same_in_VASP_6.6.1_eV": 2.45, "film's_bonds_changed": "none", "neighbours_Å": "none (the nearest is O at 2.92)", "guest's_Bader_charge_e": 0.09, "cell's_moment_μB": 1.0, "guest's_Hirshfeld_moment_μB": 0.75, "highest_filled_level": {"over_the_film's_valence_edge_eV": 4.08, "share_on_the_guest": 0.69}, "lowest_empty_level": {"over_the_film's_valence_edge_eV": 5.02, "share_on_the_guest": 0.7}, "atoms_within_3.6_Å_of_the_guest_xyz": "O -2.23 1.83 0.44; O -0.06 2.45 1.83; Si -1.34 3.06 1.04; H -0.08 -2.86 2.07"}, "cell 2": {"from_its_crystal_eV": 2.48, "film's_bonds_changed": "none", "neighbours_Å": "none (the nearest is H at 2.75)", "guest's_Bader_charge_e": 0.14, "cell's_moment_μB": 1.0, "guest's_Hirshfeld_moment_μB": 0.67, "highest_filled_level": {"over_the_film's_valence_edge_eV": 3.84, "share_on_the_guest": 0.57}, "lowest_empty_level": {"over_the_film's_valence_edge_eV": 4.84, "share_on_the_guest": 0.57}, "atoms_within_3.6_Å_of_the_guest_xyz": "H 0.32 -2.73 0.06; O 1.55 1.88 -1.63; H 1.00 1.74 2.25; H 1.49 -0.58 -2.71; H -2.11 -2.25 1.03; O 2.78 -1.72 0.32; H -1.72 -1.47 2.55; O 3.30 0.84 0.16; O -2.63 2.33 -0.02; O -3.39 0.09 -1.19"}, "cell 3": {"from_its_crystal_eV": 2.49, "film's_bonds_changed": "none", "neighbours_Å": "none (the nearest is O at 2.63)", "guest's_Bader_charge_e": 0.1, "cell's_moment_μB": 1.0, "guest's_Hirshfeld_moment_μB": 0.7, "highest_filled_level": {"over_the_film's_valence_edge_eV": 3.75, "share_on_the_guest": 0.62}, "lowest_empty_level": {"over_the_film's_valence_edge_eV": 4.55, "share_on_the_guest": 0.63}, "atoms_within_3.6_Å_of_the_guest_xyz": "O 2.62 -0.27 -0.06; H 1.84 1.12 2.35; H 1.24 -3.05 -0.28; H 1.67 1.64 -2.36; H -1.24 -3.09 -0.55; H 0.36 0.88 -3.29; Si 3.29 1.13 0.47; O 2.64 2.39 -0.34; Si 3.09 -1.65 -0.82"}}}, "+1": {"mean_from_its_crystal_eV": {"r²SCAN": 1.67, "r²SCAN+rVV10": 1.54, "PBEsol": 1.6}, "mean_from_the_free_atom_eV": {"r²SCAN": -1.17, "r²SCAN+rVV10": -1.49, "PBEsol": -1.46, "HSE06": -1.26, "DD-PBE0": -1.41}, "r²SCAN_lowest_sites": {"cell 1": {"from_its_crystal_eV": 1.68, "the_same_in_VASP_6.6.1_eV": 1.69, "charge_correction_in_that_eV": 0.48, "film's_bonds_changed": "none", "neighbours_Å": "O 2.32", "guest's_Bader_charge_e": 0.85, "cell's_moment_μB": 0, "lowest_empty_level": {"over_the_film's_valence_edge_eV": 3.18, "share_on_the_guest": 0.67}, "atoms_within_3.6_Å_of_the_guest_xyz": "O 1.36 -1.62 0.94; O -0.61 0.95 2.24; O -1.16 2.68 0.40; O 2.74 -0.82 -1.14; H -1.28 -2.75 0.70; Si -0.54 2.59 1.91; Si 2.82 -1.73 0.20; Si 0.70 -2.60 2.18"}, "cell 2": {"from_its_crystal_eV": 1.67, "charge_correction_in_that_eV": 0.45, "film's_bonds_changed": "none", "neighbours_Å": "O 2.29, O 2.29", "guest's_Bader_charge_e": 0.84, "cell's_moment_μB": 0, "lowest_empty_level": {"over_the_film's_valence_edge_eV": 3.65, "share_on_the_guest": 0.63}, "atoms_within_3.6_Å_of_the_guest_xyz": "O -0.45 0.81 -2.09; O -0.44 2.25 -0.15; H 1.91 -2.13 0.27; O 2.31 0.39 -1.80; Si -0.40 2.43 -1.81; H -2.02 0.32 2.37; H -2.21 -1.42 2.05; O -2.44 -0.72 -2.25; Si -1.27 -0.11 -3.17; C 2.91 -1.84 -0.07; H 3.25 -1.05 0.61; Si -0.56 3.35 1.05; Si 2.88 -1.14 -1.78; O -0.27 -3.07 -1.83"}, "cell 3": {"from_its_crystal_eV": 1.65, "charge_correction_in_that_eV": 0.46, "film's_bonds_changed": "none", "neighbours_Å": "O 2.21", "guest's_Bader_charge_e": 0.83, "cell's_moment_μB": 0, "lowest_empty_level": {"over_the_film's_valence_edge_eV": 3.44, "share_on_the_guest": 0.6}, "atoms_within_3.6_Å_of_the_guest_xyz": "O 1.58 -0.54 1.45; O 0.06 2.43 0.53; O 2.23 1.57 -0.52; H 1.78 -0.77 -2.23; O 1.32 -2.69 -0.10; H -1.94 -1.85 -1.56; Si 1.23 2.86 -0.53; Si 2.24 -2.04 1.08; O 1.07 1.74 2.81; Si 2.01 0.42 2.82; Si 0.04 2.80 2.15"}}}, "+2": {"mean_from_its_crystal_eV": {"r²SCAN": 5.27, "r²SCAN+rVV10": 5.04, "PBEsol": 5.11}, "mean_from_the_free_atom_eV": {"r²SCAN": 2.43, "r²SCAN+rVV10": 2.01, "PBEsol": 2.04, "HSE06": 2.27, "DD-PBE0": 1.88}, "r²SCAN_lowest_sites": {"cell 1": {"from_its_crystal_eV": 5.26, "the_same_in_VASP_6.6.1_eV": 5.31, "charge_correction_in_that_eV": 1.77, "film's_bonds_changed": "none", "neighbours_Å": "O 2.10, O 2.12, O 2.13, O 2.20", "guest's_Bader_charge_e": 1.41, "cell's_moment_μB": 1.0, "guest's_Hirshfeld_moment_μB": 0.58, "highest_filled_level": {"over_the_film's_valence_edge_eV": -1.71, "share_on_the_guest": 0.38}, "lowest_empty_level": {"over_the_film's_valence_edge_eV": -0.12, "share_on_the_guest": 0.54}, "atoms_within_3.6_Å_of_the_guest_xyz": "O 0.31 0.47 2.02; O -1.41 1.47 -0.57; O 1.21 0.02 -1.75; O 0.91 1.99 0.24; O 2.61 -0.82 0.20; Si -0.24 2.66 -0.75; Si 1.20 1.90 1.88; Si 2.34 -1.19 -1.37; O -2.19 -0.13 2.14; Si -0.90 -0.02 3.10; O -3.20 -0.38 -0.20; H -1.18 -2.65 1.44; O 1.50 -2.56 -1.40; O 0.34 2.47 -2.24; Si -3.11 1.19 -0.63; Si 1.41 1.36 -2.82; O -1.10 -2.95 -1.52; Si -3.06 -1.20 1.22"}, "cell 2": {"from_its_crystal_eV": 5.64, "charge_correction_in_that_eV": 1.73, "film's_bonds_changed": "none", "neighbours_Å": "O 1.99, O 2.01, O 2.04", "guest's_Bader_charge_e": 1.38, "cell's_moment_μB": 1.0, "guest's_Hirshfeld_moment_μB": 0.64, "lowest_empty_level": {"over_the_film's_valence_edge_eV": -0.93, "share_on_the_guest": 0.59}, "atoms_within_3.6_Å_of_the_guest_xyz": "O -1.02 0.48 -1.64; O 1.63 0.07 -1.17; O -0.81 1.85 0.27; Si -1.00 2.15 -1.40; H 1.21 -2.56 0.77; Si 2.26 -1.54 -1.25; H 2.54 -1.45 1.17; C 2.21 -2.21 0.46; Si 2.17 1.65 -1.74; Si -1.90 -0.47 -2.70; C 0.62 2.69 -2.06; Si -1.08 2.94 1.53; O 1.32 -2.38 -2.28"}, "cell 3": {"from_its_crystal_eV": 4.91, "charge_correction_in_that_eV": 1.48, "film's_bonds_changed": {"broken": {"Si–C": 1}, "made": {"Si–O": 1}}, "neighbours_Å": "C 1.97, O 2.02", "guest's_Bader_charge_e": 1.01, "cell's_moment_μB": 1.0, "guest's_Hirshfeld_moment_μB": 0.57, "highest_filled_level": {"over_the_film's_valence_edge_eV": -0.86, "share_on_the_guest": 0.47}, "lowest_empty_level": {"over_the_film's_valence_edge_eV": 0.91, "share_on_the_guest": 0.5}, "atoms_within_3.6_Å_of_the_guest_xyz": "C 0.11 -0.67 -1.85; O 1.75 0.48 0.88; H 0.48 -1.68 -1.65; H -0.94 -0.76 -2.13; H -0.32 2.30 0.87; O 1.79 -2.10 1.01; Si 2.48 -0.81 1.72; C 0.50 3.01 1.04; Si 2.11 2.12 1.33; Si 0.90 0.18 -3.32"}}}, "+3": {"mean_from_its_crystal_eV": {"r²SCAN": 7.88, "r²SCAN+rVV10": 7.58, "PBEsol": 7.47}, "mean_from_the_free_atom_eV": {"r²SCAN": 5.05, "r²SCAN+rVV10": 4.55, "PBEsol": 4.41, "HSE06": 4.51, "DD-PBE0": 4.02}, "r²SCAN_lowest_sites": {"cell 1": {"from_its_crystal_eV": 7.87, "the_same_in_VASP_6.6.1_eV": 8.0, "charge_correction_in_that_eV": 3.64, "film's_bonds_changed": {"broken": {"Si–C": 1}, "made": {"Si–O": 1}}, "neighbours_Å": "C 1.91, O 1.95, O 2.01, O 2.06", "guest's_Bader_charge_e": 1.7, "cell's_moment_μB": 0, "lowest_empty_level": {"over_the_film's_valence_edge_eV": 1.05, "share_on_the_guest": 0.41}, "atoms_within_3.6_Å_of_the_guest_xyz": "C -1.19 0.89 -1.19; O -0.25 -1.89 0.41; O 0.41 0.67 1.85; O 1.58 1.31 -0.15; H -0.96 1.95 -1.01; H -2.21 0.71 -0.86; Si 1.24 2.06 1.33; Si -1.59 -2.16 1.50; O -1.23 -1.14 2.71; Si -1.10 0.54 -2.98; Si 0.35 -3.13 -0.70; Si -0.61 0.29 3.19; O -0.02 -2.48 -2.13; O -2.89 -1.61 0.70; O 0.13 3.18 1.17; O -3.13 0.97 1.04; H 2.55 -2.35 0.07"}, "cell 2": {"from_its_crystal_eV": 8.16, "charge_correction_in_that_eV": 2.94, "film's_bonds_changed": {"broken": {"Si–C": 2}, "made": {"Si–O": 1, "C–C": 1}}, "neighbours_Å": "O 2.24", "guest's_Bader_charge_e": 0.85, "cell's_moment_μB": 0, "atoms_within_3.6_Å_of_the_guest_xyz": "O 0.08 0.94 -2.03; O 0.19 2.49 -0.14; H -1.41 0.30 2.31; H 2.41 -1.41 0.19; O -1.91 -0.56 -2.17; H -1.67 -1.46 2.12; Si 0.18 2.58 -1.79; Si -0.73 0.00 -3.11; C -1.83 -0.60 2.78; O 0.19 -2.97 -1.69"}, "cell 3": {"from_its_crystal_eV": 7.63, "charge_correction_in_that_eV": 3.78, "film's_bonds_changed": {"broken": {"Si–C": 1}, "made": {"Si–O": 1}}, "neighbours_Å": "C 1.89, O 1.94, O 1.96, O 2.11", "guest's_Bader_charge_e": 1.65, "cell's_moment_μB": 0, "lowest_empty_level": {"over_the_film's_valence_edge_eV": 1.68, "share_on_the_guest": 0.29}, "atoms_within_3.6_Å_of_the_guest_xyz": "C -1.32 0.44 -1.27; O 0.53 1.21 1.42; O 0.54 -1.20 1.45; O 1.47 -0.76 -1.32; H -1.89 -0.46 -1.51; H -2.00 1.19 -0.85; Si 1.21 0.03 2.44; O 0.41 -2.91 -0.44; O 2.88 1.04 -0.36; Si -0.48 1.09 -2.84; Si 2.47 0.55 -1.84; Si 1.28 -2.37 -1.69; Si 0.87 -2.85 1.13; C 1.30 1.65 -2.70; Si 0.71 2.92 1.86; O 2.79 0.07 2.17"}}}}, "run_times": ["relaxations with a learned potential, and not DFT, 24 runs (129 atoms): 5 to 30 s each on one shared H100.", "relaxations at each charge, in r²SCAN at the searches' cutoff, in our DFT code, 3 runs (129 atoms): 2,699 to 2,862 s each on 8 vCPUs (Intel Xeon).", "single points in r²SCAN, then r²SCAN+rVV10, then PBEsol, with the search for lower states, in our DFT code, 15 runs (128 to 129 atoms): 62 to 552 s each on 8 vCPUs (AMD EPYC, Intel Xeon).", "single points in HSE06, then DD-PBE0, with the search for lower states, in our DFT code, 3 runs (128 atoms): 14 to 16 s each on one H200.", "single points in HSE06, then DD-PBE0, with the search for lower states, in our DFT code, 12 runs (129 atoms): 105 to 857 s each on 16 vCPUs (AMD EPYC, Intel Xeon).", "relaxations of the film with the guest taken out, in r²SCAN at the searches' cutoff, in our DFT code, 3 runs (128 atoms): 224 to 442 s each on 4 vCPUs (AMD EPYC, Intel Xeon).", "single points in r²SCAN, with the search for lower states, in our DFT code (128 atoms): 30 s on 8 vCPUs (AMD EPYC).", "the free atom in r²SCAN, in our DFT code (1 atoms): 166 s on 8 vCPUs (AMD EPYC).", "the free atom in r²SCAN+rVV10, in our DFT code (1 atoms): 173 s on 8 vCPUs (AMD EPYC).", "the free atom in PBEsol, in our DFT code (1 atoms): 154 s on 8 vCPUs (AMD EPYC).", "the free atom in HSE06, in our DFT code (1 atoms): 164 s on 8 vCPUs (AMD EPYC).", "the free atom in DD-PBE0, in our DFT code (1 atoms): 852 s on 8 vCPUs (Intel Xeon).", "the guest's own crystal, relaxed in r²SCAN, in our DFT code (4 atoms): 36 s on 8 vCPUs (AMD EPYC).", "the guest's own crystal, relaxed in r²SCAN+rVV10, in our DFT code (4 atoms): 31 s on 8 vCPUs (AMD EPYC).", "the guest's own crystal, relaxed in PBEsol, in our DFT code (4 atoms): 22 s on 8 vCPUs (AMD EPYC)."]}